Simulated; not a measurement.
{"formula": "CsScNpS5", "space_group": "Cmcm", "property": "band gap", "method": {"name": "HSE06, without phonons or spin–orbit coupling", "program": "dft", "known_error": "We have no test on such magnets, and in our tests on four magnetic dioxides of actinides HSE06 missed the measured gap by 0.3 eV on average."}, "notes": ["The least direct gap is taken within one spin.", "HSE06's band edges were sought on its k-mesh, at points where the ground state's bands lie at or near their edges, and where its own levels pointed to a narrower gap. So a place that symmetry doesn't fix is usually taken from those bands, and is only rough.", "Spin–orbit coupling, which is left out, splits a partly filled f shell, and may change this gap markedly.", "Coordinates of k are in the reciprocal axes of the conventional cell.", "The remaining notes are on the crystal's structure and ground state.", "A partly filled 5f shell has several states in r²SCAN, and a calculation can end in one that is up to 0.1 eV per atom above the lowest, with another gap and another ranking of the magnetic orders.", "The ground state's moments on neptunium are the spins alone, without the orbital moments that spin–orbit coupling brings. The real moments on neptunium, and their order, may be quite different, or they may vanish.", "r²SCAN puts the filled 5f levels of neptunium too high and the empty ones too low, so the real gap may be much wider than r²SCAN's.", "r²SCAN+rVV10 can choose the wrong magnetic order, or give one to a crystal that really has none."], "caution": "The crystal's structure or ground state is in some doubt; see the notes after the results.", "structure": {"cell": {"a": 3.9, "b": 20.799, "c": 10.072}, "sites": [["Cs", "4c", 0, 0.1622, 0.25], ["Sc", "4a", 0, 0, 0], ["Np", "4c", 0, 0.3841, 0.25], ["S", "4c", 0, 0.9779, 0.25], ["S", "8f", 0, 0.1985, 0.6467], ["S", "8f", 0, 0.4177, 0.5145]], "relaxed_in": "r²SCAN+rVV10", "starting_structure": "a guess, made by putting other elements into another crystal's structure, and relaxing or resizing it with learned potentials"}, "values": {"band_gap_eV": 1.65, "gap_type": "indirect", "valence_top_at": "Γ", "conduction_bottom_at": "near k = (0.47, 1, 0)", "least_direct_gap_eV": 1.88, "least_direct_gap_at": "Γ", "band_gap_with_spin_orbit_eV": null}, "ground_state": {"method": "r²SCAN+rVV10", "program": "dft", "energy_above_hull_meV_per_atom": 0, "band_gap_eV": 0.44, "band_gap_with_spin_orbit_eV": 0.46, "magnetic_order": "ferromagnetic", "kind_of_order_is_decided_in_this_method": false}, "notes_on_the_results": {"notes": ["Both edges belong to the majority spin.", "HSE06 with spin–orbit coupling isn't set up here for magnets. The change that the coupling makes in r²SCAN+rVV10 would leave a gap of 1.67 eV, but what it does to this partly filled shell there needn't hold in HSE06.", "The remaining notes are on the crystal's structure and ground state.", "The magnetic order is undecided, since the lowest states are too close to rank with confidence."]}, "run_times": {"this_property": ["HSE06 single point with band energies, 2 runs (16 atoms, 20 k-points, bands at 5 k-points, spin-polarised): 4.0 to 7.4 min each on 16 vCPUs (Intel Xeon).", "PBEsol+U single point, 2 runs (16 atoms, 10 k-points, spin-polarised): 24 to 26 s each on 4 vCPUs (Intel Xeon).", "PBEsol+U search for the lowest filling of the orbitals (16 atoms, 10 k-points, spin-polarised, light settings): 2.4 min on 4 vCPUs (Intel Xeon).", "Together these used 3.3 vCPU-hours."]}}